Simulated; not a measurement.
{"title": "HF breaking the last Si–Ge back bond of (*Ge)SiHF₂, on Ge(111), with one H on each top Ge atom", "sort": "cleavage of the last back bond", "process": "chemical etching, by neutral molecules or atoms in a vacuum, with no ions, light or solvent", "equation": "(*Ge)SiHF₂ + HF(g) → *GeH + SiHF₃(g)", "notation": "A star marks an atom that is bound to the rest of the solid, a dot a dangling bond, and (g) one molecule or atom in the gas.", "surface": "Ge(111), with one H on each top Ge atom. In place of one H, a further Si atom with H, F and F was bound to the surface.", "molecules": ["HF, hydrogen fluoride"], "series": [{"series": "A molecule breaks one of a surface atom's bonds (the proton's relay: none; the surface: Ge(111), with one H on each top Ge atom; the site: 1; the bond: to *Ge (a back bond); the atom's end groups: HF₂; the atom's bonds to the solid: 1; the added atom: Si)", "what_changes": "the etchant", "here": "HF"}, {"series": "A molecule breaks one of a surface atom's bonds (the etchant: HF; the surface: Ge(111), with one H on each top Ge atom; the site: 1; the bond: to *Ge (a back bond); the atom's end groups: HF₂; the atom's bonds to the solid: 1; the added atom: Si)", "what_changes": "the proton's relay", "here": "none"}, {"series": "A molecule breaks one of a surface atom's bonds (the etchant: HF; the proton's relay: none; the surface: Ge(111), with one H on each top Ge atom; the site: 1; the bond: to *Ge (a back bond); the atom's bonds to the solid: 1; the added atom: Si)", "what_changes": "the atom's end groups", "here": "HF₂"}, {"series": "A molecule breaks one of a surface atom's bonds (the etchant: HX; the proton's relay: none; the surface: Ge(111), with one H on each top Ge atom; the site: 1; the bond: to *Ge (a back bond); the atom's end groups: HX₂; the atom's bonds to the solid: 1; the added atom: Si)", "what_changes": "the halogen X", "here": "F"}], "method": {"slab": "The slab was cut from the bulk crystal, with 3 bilayers and an H-capped back. The lowest bilayer and its H are held. For this record DFT relaxed all but the 27 held atoms of the slab's 75 (Ge₅₄SiH₁₈F₂), in a periodic cell of 12.00 by 12.00 Å at 120° (1.25 nm²) that is 27.5 Å high. The cell's sides and the held atoms' places were set beforehand, with our DFT code, another plane-wave PAW code.", "dft": "Plane-wave PAW DFT in VASP 6.6.1, with a cutoff of 500 eV, a 2×2 mesh of k-points shifted from Γ by 0.5 and 0.5 of a step, Gaussian smearing of 0.01 eV and a dipole correction. Each gas is one molecule in a box, at the same cutoff. The PAW datasets are VASP's F_GW_new, Ge_GW, Ge_d, H_GW and Si, whose projectors are applied in real space on slabs. Of an element's two, the one with the d shell as valence is for its atoms in the bonds that the search named, those that leave, those bound to N, O or F before the step, and a gas's. Structures were converged on r²SCAN+rVV10's own forces, to 0.03 eV/Å unless a doubt says otherwise, by our optimiser, in which a learned potential only chooses the next point. Each energy is then a single point from a fresh start, with its total moment held at a whole number. Where a closed shell on a slab had orbitals that polarise easily, or a narrow gap, a start with opposed moments was tried too, and a triplet if that won, if the gap was narrow or, in r²SCAN+rVV10, if one atom had filled and empty levels close together. A molecule with a small gap was tried at other total moments. Other methods began from r²SCAN+rVV10's moments, and on a slab kept an open shell's total. The lowest state is given, and that search can miss a lower one. The values in HSE06-D3(BJ), rev-vdW-DF2 and RPBE are such single points on r²SCAN+rVV10's structures, and not those methods' own minima or saddles. RPBE has no dispersion term, so can put a state that dispersion binds, as it does a large adsorbed molecule, far too high. Short launches in RPBE start each run, seed its spins, and print the charges of r²SCAN+rVV10's orbitals, which they then hold still. Their energies and forces, of which VASP can warn, aren't used. HSE06's exact exchange is on VASP's coarser grid (PRECFOCK = Fast), which by an estimate puts about 1% of such cases off by 0.02 to 0.05 eV, or over 10% of a small value.", "search": "Paths were searched with the potential PET-MAD (PET-MAD-S 1.6, learned from r²SCAN without spin), with D3(BJ) added. From 1 choice of reacting atoms it relaxed 112 poses with the bonds half made, tried to climb from 16 of them to saddles, and drove the bonds from 10 other starts, and found 26 paths, repeats included. 3 of the lowest paths were then tried in DFT. The record gives one that runs downhill from the gas if there is one, and otherwise the lowest, preferring those without side reactions. Each saddle has a negative curvature in DFT, and was followed down on both sides. A lower path, or another reaction altogether, may exist. Any barrier between the gas and the path's start wasn't searched for in DFT. Beside those counts, a second search from 40 new starts, with another learned potential, offered DFT one further path. The path that is given came from it. The lowest product was also sought by a second search, from new starts.", "clusters": "A value “on a cluster” is the slab's in HSE06-D3(BJ), plus the named method's less HSE06-D3(BJ)'s on H11F3Ge4Si, which is cut from each structure around the reacting atoms, with H on its 9 cut bonds. A gas is its own cluster. Those runs are PySCF's, all-electron and scalar-relativistic (X2C), with density fitting and no counterpoise correction. The functionals are in x2c-TZVPPall with added diffuse functions, and the VV10 and rVV10 terms are evaluated on densities that were converged without them. CCSD(T) is on restricted Hartree–Fock orbitals in x2c-TZVPPall, with a frozen core, and without the empty natural orbitals that MP2 and HSE06 hardly fill. MP2 adds those orbitals and the step to x2c-QZVPPall with diffuse functions, without extrapolating. Whatever the cluster leaves out, such as most of a molecule's binding by dispersion, stays the hybrid's. As a test of the cut, the change from r²SCAN+rVV10 to HSE06-D3(BJ) in the barrier differs by 0.02 eV between cluster and slab, or 1% of that value. In six steps of deposition, ωB97M-V's values on a cluster lay a mean 0.07 eV (6%) from its values on the whole slab in our DFT code, mostly binding more, and 0.19 eV (25%) for one adsorption.", "zero_point_terms": "They are harmonic, from the vibrations of 10 atoms at and around the reacting bonds, with all the others held. DFT's are from central differences of 0.03 Å, which soften the turning of an X–H, so that a free H₂'s or HF's reads up to about 200i cm⁻¹. "}, "known_errors": ["Where 17 saddles from the same search were set against experiments, mostly for small molecules on silicon and metals, r²SCAN+rVV10's energy from the gas was off by 0.38 eV on average (70% of their mean size), and too low in 16. Against seven measured activation energies of eliminations from silanes, halodisilanes and germanes in the gas, r²SCAN+rVV10 with zero-point terms was off by 0.18 eV on average (8%), and missed our mark on the changes between like reactions (0.28 eV off, or about 100% of their mean size). On those molecules ωB97M-V (7%) and CCSD(T) (5%) met our marks. The highest step of one atom's removal didn't predict the measured activation energies of eight whole etches of Si and SiO₂, and missed our mark. Three of those, all by halogens or their atoms, had a stage for which no path to a stable product was found, and the other five were off by 0.8 eV on average (about 80%). These checks, and any counts of repeated searches, are from calculations in our DFT code, another code. The quickest 26 of 28 steps that were searched afresh in both codes had the same sort of outcome, though in one a search found only a part of the path. Their r²SCAN+rVV10 barriers and other energies differed by a mean 0.018 eV (under 2%), and by at most 0.05 eV but for two reaction energies (0.13 and 0.28 eV), whose searches probably found different products. The other 2 weren't compared.", "In a random 44 steps with a whole barrier, a harder search from another seed moved that by a mean 0.04 eV (3%), and lowered no highest saddle by over 0.05 eV, but in two it found only a barrier 0.3 or 0.5 eV (5 or 48%) higher. Of eight with a partial or stray path, it lowered one by 1.05 eV (75% of those barriers' mean). Of 11 with no barrier, it gave a saddle in one. ", "Energies are electronic ones, extrapolated to no smearing, with no zero-point, thermal or entropy terms and no spin–orbit coupling. They hold for this slab and coverage, and the slab's size wasn't varied for this case."], "reacting_bonds": {"mechanism_searched": "The reacting Si atom gains F, and the Ge atom from which it parts gains H.", "site_and_mechanism": "directly", "bonds_to_form": ["Si72–F76", "Ge46–H77"], "bonds_to_break": ["F76–H77", "Si72–Ge46"]}, "outcome": "One saddle was found on the path.", "values": [{"quantity": "barrier", "definition": "The energy of the saddle less that of the adsorbed complex. The path itself starts 0.05 eV above the latter, and no barrier between those two was calculated.", "eV": {"r²SCAN+rVV10": 1.28, "CCSD(T) on a cluster": 1.67, "HSE06-D3(BJ)": 1.48, "rev-vdW-DF2": 1.26, "RPBE": 1.41, "ωB97M-V on a cluster": 1.51}, "agreement": "The slab's 3 methods with dispersion span 0.22 eV, or 17% of r²SCAN+rVV10's value.", "zero_point_term_to_add_eV": {"r²SCAN+rVV10": -0.12}}, {"quantity": "saddle's energy from the gas", "definition": "The energy of the saddle less that of the reactants apart. It's negative where the saddle lies below the gas's level.", "eV": {"r²SCAN+rVV10": 1.01, "CCSD(T) on a cluster": 1.46, "HSE06-D3(BJ)": 1.25, "rev-vdW-DF2": 1.03, "RPBE": 1.4, "ωB97M-V on a cluster": 1.29}, "agreement": "The slab's 3 methods with dispersion agree on the sign, and span 0.24 eV, or 24% of r²SCAN+rVV10's value. RPBE, without dispersion, has the same sign as r²SCAN+rVV10.", "zero_point_term_to_add_eV": {"r²SCAN+rVV10": -0.06}}, {"quantity": "reverse barrier", "definition": "The energy of the saddle less that of the path's end.", "eV": {"r²SCAN+rVV10": 2.48, "CCSD(T) on a cluster": 2.91, "HSE06-D3(BJ)": 2.5, "rev-vdW-DF2": 2.31, "RPBE": 2.58, "ωB97M-V on a cluster": 2.73}, "agreement": "The slab's 3 methods with dispersion span 0.19 eV, or 8% of r²SCAN+rVV10's value.", "zero_point_term_to_add_eV": {"r²SCAN+rVV10": -0.09}}, {"quantity": "adsorption energy", "definition": "The energy of the adsorbed complex less that of the reactants apart. It's negative where the gas binds, before it reacts. Only places near the reacting sites were searched.", "eV": {"r²SCAN+rVV10": -0.27, "CCSD(T) on a cluster": -0.21, "HSE06-D3(BJ)": -0.23, "rev-vdW-DF2": -0.23, "RPBE": -0.01, "ωB97M-V on a cluster": -0.22}, "agreement": "The slab's 3 methods with dispersion agree on the sign, and span 0.04 eV, or 15% of r²SCAN+rVV10's value.", "zero_point_term_to_add_eV": {"r²SCAN+rVV10": 0.06}}, {"quantity": "reaction energy", "definition": "The energy of the products apart less that of the reactants apart. It's negative where the step releases energy. The surface after was relaxed from this path's end, and may not be in its lowest form.", "eV": {"r²SCAN+rVV10": -1.3, "CCSD(T) on a cluster": -1.28, "HSE06-D3(BJ)": -1.05, "rev-vdW-DF2": -1.13, "RPBE": -1.34, "ωB97M-V on a cluster": -1.24}, "agreement": "The slab's 3 methods with dispersion agree on the sign, and span 0.25 eV, or 19% of r²SCAN+rVV10's value. RPBE, without dispersion, has the same sign as r²SCAN+rVV10.", "zero_point_term_to_add_eV": {"r²SCAN+rVV10": 0.02}}, {"quantity": "reaction energy before anything leaves", "definition": "The energy of the path's end less that of the reactants apart.", "eV": {"r²SCAN+rVV10": -1.47, "CCSD(T) on a cluster": -1.45, "HSE06-D3(BJ)": -1.25, "rev-vdW-DF2": -1.27, "RPBE": -1.18, "ωB97M-V on a cluster": -1.44}, "agreement": "The slab's 3 methods with dispersion agree on the sign, and span 0.22 eV, or 15% of r²SCAN+rVV10's value. RPBE, without dispersion, has the same sign as r²SCAN+rVV10.", "zero_point_term_to_add_eV": {"r²SCAN+rVV10": 0.03}}, {"quantity": "desorption energy of what leaves", "definition": "The energy of the products apart less that of the path's end. It includes the surface's relaxation afterwards, and no barrier to it was searched for.", "eV": {"r²SCAN+rVV10": 0.17, "CCSD(T) on a cluster": 0.18, "HSE06-D3(BJ)": 0.21, "rev-vdW-DF2": 0.14, "RPBE": -0.16, "ωB97M-V on a cluster": 0.2}, "agreement": "The slab's 3 methods with dispersion agree on the sign, and span 0.07 eV, or 41% of r²SCAN+rVV10's value. RPBE, without dispersion, has the opposite sign to r²SCAN+rVV10.", "zero_point_term_to_add_eV": {"r²SCAN+rVV10": -0.01}}], "rate_constants": {"about": "log₁₀ of rates in s⁻¹ over one saddle at one site, by harmonic transition-state theory. Each takes its method's energies, and r²SCAN+rVV10's quantum vibrations of the atoms that the zero-point terms cover, with those under 50 cm⁻¹ raised to that. The spread is that of the methods with dispersion. It isn't the whole error, since tunnelling, other paths, anharmonic motion and the other atoms' entropy are left out. None is given where a barrier is too low for the theory, or from a molecule that the method binds by under 3kT. They haven't been checked against measurements, and aren't rates of growth or etching.", "tables": [{"of": "From the gas over the saddle. It's for a free site and an ideal gas at 1 Torr, and holds while adsorbed molecules mostly desorb again. None is given where they would mostly fill the site.", "rates": [{"celsius": 25, "log10_per_second": {"r²SCAN+rVV10": -13.3, "CCSD(T) on a cluster": -20.9, "HSE06-D3(BJ)": -17.4, "rev-vdW-DF2": -13.7, "RPBE": -19.9, "ωB97M-V on a cluster": -18.1}, "spread_in_decades": 7.6}, {"celsius": 250, "log10_per_second": {"r²SCAN+rVV10": -6.5, "CCSD(T) on a cluster": -10.8, "HSE06-D3(BJ)": -8.8, "rev-vdW-DF2": -6.7, "RPBE": -10.3, "ωB97M-V on a cluster": -9.2}, "spread_in_decades": 4.3}, {"celsius": 600, "log10_per_second": {"r²SCAN+rVV10": -2.8, "CCSD(T) on a cluster": -5.4, "HSE06-D3(BJ)": -4.2, "rev-vdW-DF2": -2.9, "RPBE": -5.0, "ωB97M-V on a cluster": -4.4}, "spread_in_decades": 2.6}]}, {"of": "From the adsorbed complex over the saddle. The molecule can desorb instead, so this doesn't rank gases by how readily they react.", "rates": [{"celsius": 25, "log10_per_second": {"r²SCAN+rVV10": -7.8, "CCSD(T) on a cluster": -14.3, "HSE06-D3(BJ)": -11.1, "rev-vdW-DF2": -7.4, "RPBE": null, "ωB97M-V on a cluster": -11.7}, "spread_in_decades": 6.9}, {"celsius": 250, "log10_per_second": {"r²SCAN+rVV10": 0.6, "CCSD(T) on a cluster": -3.1, "HSE06-D3(BJ)": -1.3, "rev-vdW-DF2": 0.8, "RPBE": null, "ωB97M-V on a cluster": -1.7}, "spread_in_decades": 3.9}]}, {"of": "Backwards from the path's end over the saddle. The molecule can desorb instead, so this doesn't rank gases by how readily they react.", "rates": [{"celsius": 25, "log10_per_second": {"r²SCAN+rVV10": -28.6, "CCSD(T) on a cluster": -36.0, "HSE06-D3(BJ)": -29.1, "rev-vdW-DF2": -25.8, "RPBE": null, "ωB97M-V on a cluster": -32.9}, "spread_in_decades": 10.2}, {"celsius": 250, "log10_per_second": {"r²SCAN+rVV10": -11.2, "CCSD(T) on a cluster": -15.4, "HSE06-D3(BJ)": -11.4, "rev-vdW-DF2": null, "RPBE": null, "ωB97M-V on a cluster": -13.6}}]}]}, "notes": ["A separate search over sites and conformers found no product of this equation alone that lies more than 0.05 eV below this path's."], "states": {"about": "All of these are r²SCAN+rVV10's, unless a key names another method. An atom's number is its place in the cell, and a bonded neighbour is any atom within about 1.3 times the sum of the covalent radii, which at a saddle can be a mere contact. Energies count from the surface before the step, with any arriving gas far away. An imaginary wavenumber is from DFT's curvature along a direction that the optimiser's model gave, so its size is roughly a lower limit. Stiff vibrations are the harmonic ones above 1300 cm⁻¹, of the atoms around the reacting bonds alone. A slab's gap and edges are those of the whole thin slab at its k-points, surface states and underside included, so they aren't the material's own. Those points omit Γ, so they can overstate even the slab's gap, and serve only to compare states. Where a molecule has no bound empty level, its LUMO is a state of its box. The dipole is the whole cell's, and is positive where its positive end is on top. Bader's charges are left out where their basins were doubtful, and on a slab with covalent bonds between like atoms, where their signs can mislead. Hirshfeld's are on another scale, and are usually several times smaller. ", "in_order": [{"state": "the surface before the step", "is": "a minimum", "lengths_Å": {"Si72–Ge46": 2.36}, "stiff_vibrations_per_cm": [2226], "bonded_neighbours_Å": {"Ge46": "Si72 2.36, Ge39 2.44, Ge37 2.44, Ge40 2.44", "Si72": "H73 1.48, F75 1.59, F74 1.59, Ge46 2.36"}, "hirshfeld_charges_e": {"Ge46": -0.02, "Si72": 0.41}, "gap_eV": {"r²SCAN+rVV10": 1.48, "HSE06-D3(BJ)": 1.82}, "band_edges_from_the_vacuum_eV": {"r²SCAN+rVV10": {"highest_filled": -4.89, "lowest_empty": -3.41}, "HSE06-D3(BJ)": {"highest_filled": -5.07, "lowest_empty": -3.26}}, "dipole_e_Å": -0.14}, {"state": "the arriving gas", "is": "a molecule of HF", "lengths_Å": {"F76–H77": 0.92}, "stiff_vibrations_per_cm": [4055], "bonded_neighbours_Å": {"F76": "H77 0.92", "H77": "F76 0.92"}, "hirshfeld_charges_e": {"F76": -0.22, "H77": 0.22}, "homo_lumo_gap_eV": {"r²SCAN+rVV10": 9.72, "HSE06-D3(BJ)": 10.73}}, {"state": "the adsorbed complex", "is": "a minimum off the path, the lowest that was found with the gas whole, which may lie at another site", "energy_eV": -0.27, "lengths_Å": {"F76–H77": 0.93, "H77–F74": 1.83, "F76–F74": 2.76}, "stiff_vibrations_per_cm": [2231, 3875], "bonded_neighbours_Å": {"F74": "Si72 1.62", "F76": "H77 0.93", "H77": "F76 0.93"}, "hirshfeld_charges_e": {"F74": -0.15, "F76": -0.2, "H77": 0.15}, "gap_eV": {"r²SCAN+rVV10": 1.48, "HSE06-D3(BJ)": 1.81}, "dipole_e_Å": -0.16}, {"state": "the path's start", "is": "a minimum", "energy_eV": -0.22, "lengths_Å": {"Si72–F76": 2.85, "Ge46–H77": 3.8, "F76–H77": 0.94, "Si72–Ge46": 2.38}}, {"state": "the saddle", "is": "a saddle", "energy_eV": 1.01, "lengths_Å": {"Si72–F76": 1.91, "Ge46–H77": 1.83, "F76–H77": 1.21, "Si72–Ge46": 2.67}, "angles_deg": {"H77–F76–Si72": 66, "Ge46–Si72–F76": 81, "F76–H77–Ge46": 170, "Si72–Ge46–H77": 42}, "imaginary_wavenumber_per_cm": 924, "stiff_vibrations_per_cm": [1422, 2299], "bonded_neighbours_Å": {"Ge46": "H77 1.83, Ge37 2.45, Ge40 2.45, Ge39 2.46, Si72 2.67", "Si72": "H73 1.46, H77 1.79, F74 1.59, F75 1.62, F76 1.91, Ge46 2.67", "F76": "H77 1.21, Si72 1.91", "H77": "F76 1.21, Si72 1.79, Ge46 1.83"}, "hirshfeld_charges_e": {"Ge46": 0.01, "Si72": 0.45, "F76": -0.15, "H77": 0.04}, "gap_eV": {"r²SCAN+rVV10": 1.49, "HSE06-D3(BJ)": 1.83}, "dipole_e_Å": -0.21}, {"state": "the path's end", "is": "a minimum", "energy_eV": -1.47, "lengths_Å": {"Si72–F76": 1.57, "Ge46–H77": 1.54, "F76–H77": 2.83, "Si72–Ge46": 4.28}, "stiff_vibrations_per_cm": [2052, 2354], "bonded_neighbours_Å": {"Ge46": "H77 1.54, Ge40 2.43, Ge39 2.44, Ge37 2.44", "Si72": "H73 1.46, F74 1.57, F75 1.57, F76 1.57", "F76": "Si72 1.57", "H77": "Ge46 1.54"}, "hirshfeld_charges_e": {"Ge46": 0.05, "Si72": 0.59, "F76": -0.16, "H77": -0.07}, "gap_eV": {"r²SCAN+rVV10": 1.48, "HSE06-D3(BJ)": 1.82}, "dipole_e_Å": 0.2}, {"state": "the surface after the step", "is": "a minimum", "lengths_Å": {"Ge46–H77": 1.54}, "stiff_vibrations_per_cm": [2037], "bonded_neighbours_Å": {"Ge46": "H77 1.54, Ge39 2.44, Ge40 2.44, Ge37 2.44", "H77": "Ge46 1.54"}, "hirshfeld_charges_e": {"Ge46": 0.05, "H77": -0.06}, "gap_eV": {"r²SCAN+rVV10": 1.49, "HSE06-D3(BJ)": 1.82}, "band_edges_from_the_vacuum_eV": {"r²SCAN+rVV10": {"highest_filled": -4.69, "lowest_empty": -3.2}, "HSE06-D3(BJ)": {"highest_filled": -4.87, "lowest_empty": -3.05}}, "dipole_e_Å": 0.0}, {"state": "the leaving gas", "is": "a molecule of SiHF₃", "lengths_Å": {"Si72–F76": 1.57}, "stiff_vibrations_per_cm": [2353], "bonded_neighbours_Å": {"Si72": "H73 1.46, F75 1.57, F74 1.57, F76 1.57", "F76": "Si72 1.57"}, "hirshfeld_charges_e": {"Si72": 0.61, "F76": -0.18}, "homo_lumo_gap_eV": {"r²SCAN+rVV10": 9.83, "HSE06-D3(BJ)": 10.44}}]}, "structures": {"about": "Positions in Å of the reacting groups and the atoms that hold them, with the vacuum along +z. The minima and saddles are r²SCAN+rVV10's. The slab is periodic in its plane, so two bonded atoms may be printed a cell apart.", "the path's start": "Ge37 2.01 8.09 14.06; Ge39 3.99 4.62 14.09; Ge40 5.99 8.09 14.06; Ge46 4.00 6.93 14.88; Si72 4.08 7.26 17.23; H73 3.02 6.71 18.09; F74 5.51 6.85 17.79; F75 4.01 8.85 17.40; F76 4.12 4.42 17.54; H77 4.90 4.04 17.18", "the saddle": "Ge37 1.99 8.09 14.08; Ge39 4.01 4.60 14.02; Ge40 6.03 8.09 14.09; Ge46 4.01 6.93 14.81; Si72 4.10 7.41 17.44; H73 2.95 7.39 18.35; F74 5.56 7.43 18.06; F75 4.01 8.95 16.92; F76 4.12 5.51 17.49; H77 4.03 5.97 16.37", "the path's end": "Ge37 2.01 8.09 14.10; Ge39 4.01 4.62 14.06; Ge40 6.01 8.08 14.04; Ge46 4.02 6.92 14.83; Si72 2.33 6.90 18.77; H73 1.48 6.87 19.95; F74 3.85 6.93 19.18; F75 2.03 8.19 17.91; F76 2.07 5.63 17.88; H77 4.10 6.92 16.38"}, "run_times": ["relaxations with the learned potential PET-MAD and D3(BJ) (75 atoms): 23 s on 8 vCPUs (Intel Xeon).", "search for the step's paths with the learned potential PET-MAD and D3(BJ) (77 atoms): 999 s on 16 vCPUs (Intel Xeon).", "starts for a second search with the learned potential PET-MAD and D3(BJ) (77 atoms): 228 s on 8 vCPUs (AMD EPYC).", "searches for saddles and their ends with a learned potential, and not DFT (77 atoms): 54 s on one shared H100.", "single points on a second search's paths with the learned potential PET-MAD and D3(BJ) (77 atoms): 52 s on 4 vCPUs (AMD EPYC).", "search for the lowest product with the learned potential PET-MAD and D3(BJ) (77 atoms): 76 s on 16 vCPUs (Intel Xeon).", "first guesses at the step's saddles with the learned potential PET-MAD and D3(BJ) (77 atoms): 160 s on 16 vCPUs (Intel Xeon).", "relaxations with a learned potential, and not DFT (72 atoms): 17 s on one shared H100.", "checks of the proposed structures with the learned potential PET-MAD and D3(BJ) (77 atoms): 34 s on 8 vCPUs (Intel Xeon).", "single points of a molecule or a capped cluster in HSE06-D3(BJ), ωB97M-V, r²SCAN+rVV10, in a triple-zeta basis, in PySCF, 4 runs (2 to 17 atoms): 10 to 208 s each on 8 vCPUs (AMD EPYC, Intel Xeon).", "CCSD(T) of a molecule or a capped cluster in a triple-zeta basis, with MP2 in a quadruple-zeta one, in PySCF, 2 runs (14 to 17 atoms): 357 to 1,411 s each on 16 vCPUs (AMD EPYC).", "CCSD(T) of a molecule or a capped cluster in a triple-zeta basis, with MP2 in a quadruple-zeta one, in PySCF, 2 runs (2 to 5 atoms): 10 to 28 s each on 8 vCPUs (AMD EPYC, Intel Xeon).", "single points of a molecule or a capped cluster in HSE06-D3(BJ), ωB97M-V, r²SCAN+rVV10, in a triple-zeta basis, in PySCF, 3 runs (19 atoms): 147 to 167 s each on 16 vCPUs (AMD EPYC, Intel Xeon).", "CCSD(T) of a molecule or a capped cluster in a triple-zeta basis, with MP2 in a quadruple-zeta one, in PySCF, in which at least one calculation stopped for want of memory, 3 runs (19 atoms): 65 to 90 s each on 16 vCPUs (AMD EPYC).", "CCSD(T) of a molecule or a capped cluster in a triple-zeta basis, with MP2 in a quadruple-zeta one, in PySCF, 3 runs (19 atoms): 1,697 to 2,633 s each on 32 vCPUs (AMD EPYC, Intel Xeon)."]}